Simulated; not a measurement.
{"property": "capture of carriers at a defect's level", "host": "zinc-blende GaAs", "formula": "GaAs", "space_group": "F-43m", "defect": "Cl on a site of As", "symbol": "Cl_As", "level": "(+2/+1)", "series": ["Capture at the levels of Cl_As in zinc-blende GaAs", "Capture at the (+2/+1) level of Cl_As in zinc-blende GaAs, alone and with a neighbouring defect", "Capture at the (+2/+1) level of defects on a site of As in zinc-blende GaAs", "Capture at the (+2/+1) level of Cl on an anion's site, in several hosts"], "method": "Every value is calculated by DFT, and not measured, in our plane-wave PAW DFT code. Each is under its method's name: the screened hybrid HSE06; DD-r²SCAN, which is r²SCAN with a share of 1/ε∞ = 0.086 of unscreened exact exchange; the middle-range hybrid HISS; or plain r²SCAN, whose gap is too narrow. The cell has 216 sites, on r²SCAN's lattice, with one mean-value k-point and smooth cutoffs centred on 390 eV (HSE06 and HISS) and 360 eV (DD-r²SCAN and r²SCAN). The defect's runs and the band edges take large frozen cores for As. Each charge's start came from a search of many sites, shapes and spins in r²SCAN and HSE06. HSE06 relaxed those starts. To find two states that a downhill path joins, one charge's structure is then given the other charge and relaxed. Each method relaxed both states at those spins, and followed each along the line through the minima, with closed shells kept unpolarised. Lower electronic states were searched for at both minima's structures, and not at the other points. The points take a looser SCF tolerance than the default, which moved a test's energy by under 0.2 meV. Where the carrier leaves its orbital on the defect, the difference of the two curves is extended as a straight line. Levels have Kumagai and Oba's correction (Phys. Rev. B 89, 195205), and count from that method's own band edges. The ions beyond the cell are added, as a second vibration that a point charge displaces, to the relaxation energies, Huang–Rhys factors, light, barriers and cross-sections. Cross-sections follow Alkauskas, Yan and Van de Walle (Phys. Rev. B 90, 075202), on each method's anharmonic curves. All take HSE06's electron–phonon coupling with the bands within 26 meV of the edge, uncorrected for the cell's charge, and a point charge's Sommerfeld factor at HSE06's harmonic mean mass. That analysis is by our own code. There is no spin–orbit coupling, dispersion term, vibrational entropy or narrowing of the gap by vibrations.", "lab_check": {"result": "This kind missed most of the marks that were set before it was compared with measurements. Only its levels passed. The figures are HSE06's, mostly for Si, Ge and GaN, and no gate oxide or silicon nitride was checked.", "levels": "Passed in HSE06 and DD-r²SCAN, and missed in the other two. 55 of 57 were found, and missed by 0.13 eV on average (10% of the gap), and by up to 0.67. DD-r²SCAN's missed by 0.13, HISS's by 0.18 and r²SCAN's by 0.28. Differences within a host missed by 0.14 eV, which is 90% of their mean size, though those over 0.2 eV had the right sign in 93% of pairs. The only three in oxides (Ga₂O₃ and ZnO) were all about 0.4 eV too shallow (34 to 71% of their depth). HSE06's gaps of GaN and AlN are 8% too narrow, and the other hybrids' 5 to 16% too wide. Oxides' gaps may be further off.", "relaxation_energies": "Missed. 20 were too large by 0.17 eV on average (53% of the measured mean), as an offset and not a factor, and the other hybrids' were larger still. In GaN about 0.07 eV of that comes from how the measured ones are defined. Changes within a host were good to 28%, and those over 0.1 eV had the right sign in 96% of pairs. Ten phonon energies were 37% too low, largely as they leave out the ions beyond the cell.", "light": "Missed. All 16 energies were too low, by 0.45 eV on average (17%; DD-r²SCAN's missed by 12% and HISS's by 11%) and by up to 1.3 in ZnO, though changes over 0.2 eV within a host all had the right sign. Ten widths in GaN were within 11% on average, but their order was unreliable.", "cross_sections": "Missed badly. 30 of 44 got a value. The 16 that release under three times their relaxation energy were off by a median factor of 10, and by up to 10⁵. The other 14 were off by a median factor of about 6,000, and by up to 10¹⁰ or more, nearly all too low, as were all 7 at attractive centres.", "barriers": "Missed. The cross-sections' own had a value for only 11, which missed by 0.02 eV on average, or as much as their size. Of the 16 classical barriers on the curves, 8 were under 0.1 eV, and the rest were 0.12 to 2.3 eV. So a high barrier or a small cross-section here doesn't show that the real capture is slow."}, "known_error": "A random sample, of 69 levels of 25 defects, was repeated in HSE06 in a cell about twice as large, at one k-point. In gaps over 2 eV the levels moved by 0.3% of the gap on average, the relaxation energies by 1.5% of their mean and the barriers by 5% of theirs. In narrower gaps those were 1.3%, 7% and 27%, the last mostly in a few cases. Cross-sections typically moved under twofold, but at worst by over 10⁵ (in Ge). By the later, fuller set of those repeats, about one in nine distances between the minima, and one in seven Huang–Rhys factors, moved by 10% or more. Searching 26 crossings in all coordinates changed their barriers by about 20% of their mean, and lowered 5 by over 0.1 eV. In a small cell, VASP's HSE06 repeated 172 sums of the two relaxation energies to 0.3% of their mean in the wider gaps, and to 0.5% in the narrower. In one more it ended in another electronic state, and was 55% higher. A barrier that rests on an extended curve is rough. Searching 47 defects again, with three times the random moves, found a state that was over 0.1 eV lower at 5 of their 154 stable charges (3%), all in oxides.", "definitions": "Q is the mass-weighted distance along the straight line from the higher charge's minimum (x = 0) to the lower's (x = 1). A charge's relaxation energy is its energy at the other's structure above its own minimum. Its phonon energy is from the cell's curvature along Q about that minimum, and its Huang–Rhys factor counts the phonons in its relaxation. A barrier on the curves is the least classical energy at which the two states meet, with the carrier at its band's edge. Tunnelling or a crossing off the line can make a real activation energy far lower, and a repulsive centre's field adds to it. Marcus's is (released − λ)²/4λ, for the mean relaxation energy λ, where the two are within twofold. A capture is inverted if it releases more than the final charge's relaxation energy. Light's energies are vertical ones, between the level and that band's edge. They're given where they lie in the gap and both charges keep the carrier on the defect, and don't show that it glows. A width is at half height, for a Gaussian. It takes one vibration along the line for all those in the cell, and so is narrower than they would give wherever soft and stiff ones both take part. A cross-section is for direct capture by many phonons alone, into one final structure, and is the coefficient over √(3kT/m), with the density-of-states mass. It leaves out capture through excited or hydrogen-like states, other vibrations, Auger capture and light, so a real one can be far larger. The carrier is taken to be in its band, though many oxides trap holes by themselves. A host's atom between the sites, with an empty site beside it, has sometimes just swung aside by about 1 Å, with its bonds whole. A small v is a vacancy.", "notes_with_values_in_HSE06_unless_they_name_another_method": ["Some of these results are doubtful; see the notes after them."], "band_gap_eV": {"HSE06": 1.35, "DD-r²SCAN": 1.35, "HISS": 1.72, "r²SCAN": 0.96}, "level_above_valence_band_eV": {"HSE06": 1.28, "DD-r²SCAN": 1.22, "HISS": 1.47, "r²SCAN": 1.0}, "distance_between_the_minima_u½Å": {"HSE06": 4.38, "DD-r²SCAN": 4.5, "HISS": 4.49, "r²SCAN": 4.21}, "longest_move_of_an_atom_Å": {"HSE06": 0.54, "DD-r²SCAN": 0.57, "HISS": 0.58, "r²SCAN": 0.53}, "part_of_each_relaxation_energy_from_ions_beyond_the_cell_eV": 0.01, "states": [{"charge": 2, "net_spin_μB": 0, "structure_in_HSE06": "One Cl lies on a 4-fold site of As, with 4 Ga at 2.69 to 2.77 Å.", "relaxation_energy_eV": {"HSE06": 0.51, "DD-r²SCAN": 0.53, "HISS": 0.57, "r²SCAN": 0.45}, "phonon_energy_meV": {"HSE06": 15, "DD-r²SCAN": 15, "HISS": 15, "r²SCAN": 15}, "Huang_Rhys_factor": {"HSE06": 33.0, "DD-r²SCAN": 35.0, "HISS": 37.0, "r²SCAN": 30.0}}, {"charge": 1, "net_spin_μB": 1, "structure_in_HSE06": "One Cl lies 0.56 Å from a 4-fold site of As, with 4 Ga at 2.57 to 3.05 Å.", "relaxation_is_a_rough_one_from_an_extended_curve_in": "HSE06, DD-r²SCAN, HISS and r²SCAN", "relaxation_energy_eV": {"HSE06": 0.2, "DD-r²SCAN": 0.26, "HISS": 0.31, "r²SCAN": 0.26}, "phonon_energy_meV": {"HSE06": 12, "DD-r²SCAN": 13, "HISS": 14, "r²SCAN": 11}, "Huang_Rhys_factor": {"HSE06": 16.0, "DD-r²SCAN": 19.0, "HISS": 21.0, "r²SCAN": 22.0}}], "electron_capture": {"reaction": "Cl_As(+2) + e⁻ → Cl_As(+1)", "centre": "attractive", "energy_released_eV": {"HSE06": 0.07, "DD-r²SCAN": 0.13, "HISS": 0.25, "r²SCAN": -0.05}, "barrier_rests_on_an_extended_curve_in": "HSE06, DD-r²SCAN, HISS and r²SCAN", "barrier_on_the_curves_eV": {"HSE06": 0.03, "DD-r²SCAN": 0.02, "HISS": 0.0, "r²SCAN": 0.1}, "Marcus's_barrier_eV": {"HISS": 0.02, "r²SCAN": 0.11}, "absorbed_light_that_frees_the_carrier_eV": {"HSE06": 0.58, "DD-r²SCAN": 0.65, "HISS": 0.82, "r²SCAN": 0.41}, "doubts_on_the_cross_section": "A value over 7.0e-13 cm² passes what s-wave scattering allows at 300 K, so it only shows that the capture is very fast.", "direct_multiphonon_cross_section_at_300_K_cm²": {"HSE06": 4.6e-13, "DD-r²SCAN": 5.3e-13, "HISS": 1.4e-12, "r²SCAN": 1e-14}, "its_range_among_the_hybrids_in_decades": 0.5, "in_HSE06": {"coupling_eV_per_u½Å": 0.065, "coupling_taken_at": "Cl_As(+1)", "Sommerfeld_factor_at_300_K": 5.9, "coefficient_at_300_K_cm³_per_s": 2.2e-05, "cross_section_cm²": {"150 K": 4.7e-13, "450 K": 3.6e-13}, "its_activation_energy_near_300_K_eV": -0.01}}, "hole_capture": {"reaction": "Cl_As(+1) + h⁺ → Cl_As(+2)", "centre": "repulsive", "energy_released_eV": {"HSE06": 1.28, "DD-r²SCAN": 1.22, "HISS": 1.47, "r²SCAN": 1.0}, "barrier_rests_on_an_extended_curve_in": "HSE06, DD-r²SCAN and r²SCAN", "barrier_on_the_curves_eV": {"HSE06": 0.27, "DD-r²SCAN": 0.25, "HISS": 0.4, "r²SCAN": 0.15}, "Marcus's_barrier_eV": {"HISS": 0.61, "r²SCAN": 0.29}, "emitted_light_eV": {"HSE06": 0.77, "DD-r²SCAN": 0.69, "HISS": 0.9, "r²SCAN": 0.55}, "its_width_at_0_K_eV": {"HSE06": 0.22, "DD-r²SCAN": 0.22, "HISS": 0.23, "r²SCAN": 0.21}, "direct_multiphonon_cross_section_at_300_K_cm²": {"HSE06": 1.4e-19, "DD-r²SCAN": 3.1e-19, "HISS": 2.6e-21, "r²SCAN": 6.4e-18}, "its_range_among_the_hybrids_in_decades": 2.1, "in_HSE06": {"coupling_eV_per_u½Å": 0.015, "coupling_taken_at": "Cl_As(+1)", "Sommerfeld_factor_at_300_K": 0.13, "coefficient_at_300_K_cm³_per_s": 2.2e-12, "cross_section_cm²": {"150 K": 1.4e-22, "450 K": 2.6e-18}, "its_activation_energy_near_300_K_eV": 0.22}}, "agreement_between_methods": {"the_level_lies": {"in the gap's upper half": "HSE06, DD-r²SCAN and HISS", "outside the gap": "r²SCAN"}, "the_lower_barrier_on_the_curves_is": {"the electron's": "HSE06, DD-r²SCAN and HISS", "neither, within 0.05 eV or both too high": "r²SCAN"}, "the_electron's_capture_is": {"not inverted": "HSE06, DD-r²SCAN, HISS and r²SCAN"}, "the_hole's_capture_is": {"inverted": "HSE06, DD-r²SCAN, HISS and r²SCAN"}, "range_of_λ_among_the_hybrids_as_percent_of_its_mean": 22}, "atoms_in_HSE06": {"orbital_that_takes_the_carrier": "By Löwdin's projections at x = 0.4 and one k-point, which can make like atoms differ, it has 26% on Ga4 (mostly p), 7% on Ga2 (mostly p) and 7% on Ga3 (mostly p), and 17% on the half of the atoms that is furthest from the defect.", "bonds_and_near_distances_that_change_most_Å_from_+2_to_+1": ["Ga4–Cl1 2.765 → 3.054", "Ga3–Cl1 2.753 → 2.587", "Ga2–Cl1 2.753 → 2.590", "Ga1–Cl1 2.691 → 2.573", "Ga4–As2 2.415 → 2.458", "Ga4–As1 2.413 → 2.455"], "columns": "atom | place at x = 0, in Å from the defect's middle | move to x = 1, in Å | moments at x = 0 and 1, in μB | Bader charges likewise", "nearest_atoms": ["Cl1 | 0.00 0.00 0.00 | 0.30 0.33 0.31 | 0.00 0.08 | -0.70 -0.70", "Ga1 | 1.55 -1.56 1.55 | 0.02 0.04 0.02 | 0.00 0.01 | 0.87 0.89", "Ga2 | 1.57 1.60 -1.60 | 0.01 0.01 0.05 | 0.00 0.01 | 0.86 0.88", "Ga3 | -1.60 1.60 1.57 | 0.05 0.01 0.01 | 0.00 0.01 | 0.86 0.88", "Ga4 | -1.61 -1.58 -1.61 | 0.15 0.14 0.15 | 0.00 0.38 | 0.85 0.62", "As1 | -2.87 -2.84 0.01 | -0.01 -0.01 -0.06 | 0.00 0.07 | -0.80 -0.81", "As2 | -2.87 0.05 -2.87 | -0.01 -0.06 -0.01 | 0.00 0.07 | -0.80 -0.81"]}, "curves_in_HSE06": {"columns": "x | Q in u½Å | the cell's energy in eV above its own minimum, of Cl_As(+2) | of Cl_As(+1). Brackets mark a point that the curve leaves out, as one charge's electrons are changing their state there or before it, and a dash one that wasn't obtained.", "points": ["-2.12 | -9.28 | 2.653 | (2.517)", "-1.61 | -7.04 | 1.429 | (1.405)", "-1.08 | -4.71 | 0.611 | (0.676)", "-0.53 | -2.30 | 0.143 | (0.255)", "0.00 | 0.00 | 0.000 | (0.097)", "0.20 | 0.88 | 0.020 | (0.080)", "0.40 | 1.75 | 0.081 | 0.064", "0.60 | 2.63 | 0.180 | 0.039", "0.80 | 3.50 | 0.318 | 0.012", "1.00 | 4.38 | 0.492 | 0.000", "1.55 | 6.80 | 1.138 | 0.120", "2.11 | 9.22 | (1.969) | 0.512", "2.66 | 11.65 | (2.898) | 1.214", "3.22 | 14.07 | – | 2.267"]}, "host_crystal": {"primitive_cell_Å": ["2.8340 -2.8341 0.0000", "-2.8340 0.0000 -2.8340", "2.8340 2.8341 0.0000"], "supercell_matrix": [[3, 6, 3], [3, 0, 3], [3, 0, -3]], "nearest_image_Å": 17, "means_over_directions_in_r²SCAN": {"optical_permittivity": 11.67, "static_permittivity": 13.6, "mean_longitudinal_optical_phonon_meV": 36}, "masses_of_one_band_and_valley_in_HSE06": {"electron": {"density_of_states": 0.061, "harmonic_mean": 0.061}, "hole": {"density_of_states": 0.58, "harmonic_mean": 0.13}}}, "notes_on_the_results": {"notes_with_values_in_HSE06_unless_they_name_another_method": ["Cl_As(+1) is never the lowest charge (a negative U), by at least 0.19 eV: +2 and 0 are equal at 1.09 eV from the valence band's edge.", "In r²SCAN the level lies outside the gap, so one of the two charges would give up its carrier to a band.", "In this host bonds that should be equal can come out slightly unequal. "]}, "run_times": ["HSE06 relaxation and search for lower electronic states in our DFT code, 3 runs (216 atoms): 35 to 43 s each on one H100.", "HSE06 in our DFT code: both charges' relaxations, the points of both curves, and the searches for lower electronic states (216 atoms): 343 s on one H100.", "HSE06 relaxation of the perfect supercell, and band edges in the primitive cell, in our DFT code (216 atoms): 14 s on one H200.", "HSE06 electron–phonon couplings with the band edges in our DFT code (216 atoms): 297 s on one H100.", "DD-r²SCAN in our DFT code: both charges' relaxations, the points of both curves, and the searches for lower electronic states (216 atoms): 343 s on one H100.", "DD-r²SCAN relaxation of the perfect supercell, and band edges in the primitive cell, in our DFT code (216 atoms): 17 s on one H100.", "HISS in our DFT code: both charges' relaxations, the points of both curves, and the searches for lower electronic states (216 atoms): 441 s on one H100.", "HISS relaxation of the perfect supercell, and band edges in the primitive cell, in our DFT code (216 atoms): 31 s on one H200.", "r²SCAN in our DFT code: both charges' relaxations, the points of both curves, and the searches for lower electronic states (216 atoms): 1,240 s on 32 vCPUs (AMD EPYC).", "r²SCAN relaxation of the perfect supercell, and band edges in the primitive cell, in our DFT code (216 atoms): 34 s on 32 vCPUs (AMD EPYC)."]}